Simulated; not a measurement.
{"formula": "HgTe", "space_group": "P3_221", "property": "point defect", "of": {"defect": "interstitial Hg"}, "method": {"name": "HSE06 supercell at one k-point, with the atoms held where r²SCAN+rVV10 left them after a search in PBEsol, and corrected for its size", "program": "VASP 6.6.1, with our DFT code for the band gap and the permittivities, and pydefect 0.10.1 for the correction", "known_error": "This sort of defect wasn't checked systematically, but donors' levels deeper than 0.1 eV were 0.3 eV from measured ones on average, and anion vacancies' 0.5 eV."}, "notes": ["Charges from +2 to 0 were calculated, in a supercell of 54 atoms whose images lie 13.0 Å apart. There, at one mean-value k-point, away from Γ, VASP relaxed seven defect structures with PBEsol, and then, with r²SCAN+rVV10, the best at each charge that the defect held. A relaxation stops, often at its first step in the second functional, once it is predicted to gain under 4 meV more in the first or 8 meV in the second, and that gain is counted. One that runs out of steps may have up to 50 meV left. The size correction (after Kumagai and Oba) uses a static permittivity of 28 to 42 by axis.", "Only the nearest neighbours are listed, so longer bonds may be left out.", "A shallow level's depth isn't the hybrid's own, since the model takes its mass and permittivity from the study in r²SCAN.", "The remaining notes are on the crystal's structure and ground state.", "Without spin–orbit coupling, a narrow gap in r²SCAN+rVV10 of a compound of Sb, Te, Hg or Tl can be too wide as well as too narrow."], "caution": "Some of these results are doubtful; see the notes after them.", "structure": {"cell": {"a": 4.558, "c": 10.284}, "sites": [["Hg", "3a", 0.3374, 0, "2/3"], ["Te", "3b", 0.4695, 0, "1/6"]], "relaxed_in": "r²SCAN+rVV10", "starting_structure": "a calculated one from the Materials Project"}, "values": {"host_band_gap_eV": 0.95, "stable_charges": [2, 1, 0], "further_charges_may_be_stable": true, "transition_levels": [{"charges": "+2/+1", "above_valence_band_eV": 0.94, "below_conduction_band_eV": 0.02, "kind": "shallow donor"}, {"charges": "+1/0", "above_valence_band_eV": 0.95, "below_conduction_band_eV": 0.0, "kind": "shallow donor"}]}, "ground_state": {"method": "r²SCAN+rVV10", "program": "our DFT code", "energy_above_hull_meV_per_atom": 9, "magnetic_order": "none"}, "notes_on_the_results": {"notes": ["VASP then ran HSE06 on three of the defect's structures and on the perfect cell, with the atoms held. Those are the states that were stable in r²SCAN or might become so, and the hybrid hasn't tested any other charge. The valence-band top is the perfect cell's highest level, moved by r²SCAN's step from its k-point to the true top, and the gap of 1.0 eV is HSE06's by our DFT code. These values leave out spin–orbit coupling, which narrows the ground state's gap by 0.04 eV.", "As the Fermi level rises through the gap, the defect's charge goes from +2 to +1, then 0. (+2/+1) is shallow: no deeper state of its electron was found, and a hydrogen-like model with a calculated band mass of 0.34 free-electron masses binds it by roughly 0.018 eV. (+1/0) is shallow: no deeper state of its electron was found, and a hydrogen-like model with a calculated band mass of 0.34 free-electron masses binds it by under 0.01 eV. No negative state was found to be stable in the gap.", "Counting from the valence-band top, the study from r²SCAN+rVV10's energies, in the same gap, has (+2/+1) shallow, about 0.018 eV from the conduction-band bottom by a hydrogen-like model; (+1/0) shallow, under 0.01 eV from the conduction-band bottom by a hydrogen-like model.", "At a charge of +2, it has 2 Te at 2.72 Å and 2 Hg at 3.10 to 3.22 Å, and one Hg atom has moved 1.5 Å away from it.", "No run was made at a negative charge, since the search stops where PBEsol shows no level of the defect's own for more electrons, so such a state isn't ruled out.", "The remaining notes are on the crystal's structure and ground state.", "The crystal lies 9 meV per atom above another structure of this formula, a measured one (COD 1537778) in space group F-43m."]}, "run_times": {"this_property": ["Our DFT code, r²SCAN single point, 2 runs (6 atoms): 9 s (75 k-points) and 18 s (243 k-points) on 4 vCPUs (Intel Xeon Platinum 8488C).", "Our DFT code, r²SCAN single point with band energies, 3 runs (6 atoms, 144 k-points): from 12 s (bands at 18 k-points) to 29 s (bands at 113 k-points) on 4 vCPUs, summing to 59 s.", "Our DFT code, HSE06 single point with band energies (6 atoms, 108 k-points, bands at 4 k-points): 56 s on 16 vCPUs (AMD EPYC).", "Our DFT code, r²SCAN DFPT Γ-point phonons, permittivity and Born charges with their ground state (6 atoms, 144 k-points, 576-point k-mesh for the density and further k-points of its own for the field's response): 76 s on 16 vCPUs (AMD EPYC).", "pydefect, finite-size charge corrections, 9 runs: 1 to 3 s each on 4 vCPUs (AMD EPYC), summing to 19 s.", "Its runs, timed or not, include those on the perfect crystal, and the semilocal search for the defect's structures."]}}